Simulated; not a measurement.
{"subject": "A step of wet etching: the Si–C bond of Si(OH)₃–CF₃, attacked in water by water, with 3 further water molecules", "context": "The cluster is a free molecule that stands for one site of a low-k film, as made or after a plasma, with no lattice to hold it. The etchant is met in rinses and every aqueous bath. Clusters and etchants are crossed systematically, so this needn't be a workable etch, and one step's rate isn't a film's etch rate.", "cluster_smiles": "O[Si:1](O)(O)[C:2](F)(F)F", "etchant_smiles": "[OH2:3]", "numbered_atoms": "1 is the centre, 2 leaves it, and 3 or an atom like it attacks. Protons on N, O, S and halogens are free to move, so the names are of the starting forms.", "total_charge": 0, "method": {"search": "A learned potential (OrbMol-v2), with a correction for the solvent that we fitted to DFT, searched at random for the complexes, intermediates and saddles, with protons passing directly or by way of the other molecules. It kept only paths on which the named etchant breaks the named bond, though a water may bind the centre too, and which leave the cluster's other bonds whole. So an attack by another of the molecules, on another bond or on a capping group may be faster. Most of that search ran on a quicker network that we taught to copy the potential, which then refined the lowest. All structures are closed shells, so no path by way of radicals, or of the solid's own electrons and holes, was searched.", "structures_and_vibrations": "B3LYP-D4 in PySCF, in a C-PCM continuum of water with SMD's radii (but at least 2 Å for metals), then converged the lowest candidates, followed each saddle downhill to both its ends by relaxations in short steps, and gave the vibrations, by differences of its forces. Its basis is def2-SVP on H to F, and def2-TZVP on heavier atoms without the main groups' f functions, with diffuse functions on N, chalcogens and halogens. Every structure, vibration and energy here is from DFT or beyond. ", "energies": "Final energies are single points by PySCF, in the def2-TZVPD basis with density fitting, in SMD's continuum of water at 25 °C, with SMD18's radii for Br and I and at least 2 Å for each metal. Elements past Kr have def2's scalar-relativistic core potentials, and there is no other relativity, no spin–orbit coupling and no counterpoise correction. The second continuum is C-PCM, with 1.2 times the van der Waals radii (1.32 Å for H, and at least 2.4 Å for metals) and no surface tensions. The values in a vacuum are on the same structures. There most ions with two or more negative charges don't bind their last electrons, which only the basis holds in. CCSD(T) is a composite estimate of its basis limit in a vacuum, with ωB97M-V's solvation energy added: Hartree–Fock in quadruple zeta, MP2's correlation extrapolated from triple and quadruple zeta (both by PySCF), and Psi4's DLPNO-CCSD(T) less its local MP2 in triple zeta, with its normal cut-offs, but for a tight one on pairs and looser ones on triples. The bases are jun-cc-pV(n+d)Z for H, B to F and Al to Cl, cc-pwCVnZ for the d block, and aug-cc-pwCVnZ less its highest diffuse shell for the heavier p block, with core potentials from Cu on. The d block's outer cores and the heavier p block's d shells are correlated, and other cores are frozen. On 14 small reactions of ours, the local approximation was 0.014 eV (0.6% of their mean size) from canonical CCSD(T) on average, and at most 0.04 eV (3%), and bound every complex a little too weakly.", "charges_and_bond_orders": "Charges, Wiberg's bond orders (both in intrinsic atomic orbitals) and frontier levels are ωB97M-V's in SMD. Atoms are numbered by their lines in that point's own structure, and angles are in degrees.", "free_energies": "A free energy adds to each method's energy the zero-point and thermal terms of a rigid rotor and harmonic oscillator, with Grimme's free-rotor entropy for soft modes, at 1 mol/L. Each state is the lowest arrangement that was found for it, with no symmetry number or entropy of conformers, so values are for one bond. Changes of conformer and of hydrogen bonds, the moves of protons away from an intermediate's centre or within the reactants' and products' complexes, and a metal's uptake of water are all taken to be fast.", "barriers_and_rates": "The barrier is the largest rise in free energy along the path, from the separate reactants, their complex, or any intermediate that is reached before that rise's top. B3LYP-D4, with estimated thermal terms, judges which minima off the path are so reached. But where such a minimum seemed deep enough to raise the barrier, and its way in lay within about 30 kJ/mol of that top, ωB97M-V at 25 °C settles it for all methods. Every method's barrier is along the path that is lowest by ωB97M-V, which needn't be its own lowest. Rates are Eyring's, with no tunnelling or recrossing. The continuum is that of pure water at 25 °C at every temperature, which is a rough stand-in for a hot or concentrated bath, and its own entropy is counted in the energy. Bringing molecules together costs a gas's entropy here, so a barrier from the separate reactants probably grows too fast with temperature, by roughly 15 kJ/mol in 100 K, and these rates give no reliable activation energy."}, "known_errors": "These calculations missed their check against measurements, in every method. On 31 measured rates of molecules in water, ωB97M-V's barriers are 13 kJ/mol (17%) off on average, which is over a hundredfold in rate. It orders 49 of 53 clearly different pairs of molecules' rates rightly, but its differences are about as far off as the measured ones are large. Against 19 etch rates of Si, Ge and their compounds, each taken as one site's barrier, it's 27 kJ/mol (30%) off, and orders only 16 of 21 clear pairs rightly, so it doesn't predict selectivities. Its 22 activation energies are 30 kJ/mol (51%) too low on average. No molecule tested an oxidation, fluoride's attack on Si, or any bond of Si or Ge but Si–O, and nothing tested HfO₂, ZrO₂, a low-k film or any III–V compound but AlN. In our own tests, three new searches in place of the one, with an earlier and less thorough way of following them up, moved 102 barriers by 4 kJ/mol (6%) on average, 13 of them by over 10, and by at most 26. Converging and vibrating the structures again in a triple-zeta basis on every atom moved 21 smaller cases' barriers by 1.2 kJ/mol (1.4%) on average, and by at most 4. The forces leave out the grid's response. Adding it, on a finer grid, moved 34 structures' free energies by 0.3 kJ/mol on average (0.4% of a typical barrier), and by at most 3.", "separate_reactants": {"about": "The zero of every level is the cluster alone at 1 mol/L, and the etchant together with its waters at 13.8 mol/L, which is pure water's 55.3 shared among such clusters, each in the continuum.", "cluster": {"centre": "Si2", "centre's_charge": 1.83, "centre's_neighbours": [{"atoms": "Si2–C5", "group": "C(F)(F)(F), which leaves", "length_ang": 1.929, "bond_order": 0.67, "charge": 0.56}, {"atoms": "Si2–O1", "group": "OH", "length_ang": 1.621, "bond_order": 0.77, "charge": -0.91, "hydrogen_bonds_accepted": 0, "angle_from_the_leaving_atom": 109}, {"atoms": "Si2–O3", "group": "OH", "length_ang": 1.624, "bond_order": 0.77, "charge": -0.91, "hydrogen_bonds_accepted": 0, "angle_from_the_leaving_atom": 108}, {"atoms": "Si2–O4", "group": "OH", "length_ang": 1.619, "bond_order": 0.79, "charge": -0.9, "hydrogen_bonds_accepted": 0, "angle_from_the_leaving_atom": 102}], "highest_filled_eV": -11.665, "lowest_empty_eV": 0.668, "imaginary_modes_counted_as_real_per_cm": ["15i"]}, "etchant_with_its_waters": {"molecules": "4 H₂O", "highest_filled_eV": -11.552}}, "mechanism": "associative: the centre takes a new group, and the bond breaks afterwards", "lowest_path_found": [{"point": "the reactants' complex", "molecules": "SiCH₃O₃F₃ + 4 H₂O", "free_energy_at_25_C_kJ_per_mol": {"ωB97M-V": 5.3, "PBE0-D3(BJ)": 1.2, "r²SCAN-D4": -0.8, "LC-ωPBE-D3(BJ)": 6.9, "ωB97M-V in C-PCM": 6.7}, "energy_without_thermal_terms_by_ωB97M-V_kJ_per_mol": -47.1, "centre": "Si2", "centre's_charge": 1.81, "centre's_neighbours": [{"atoms": "Si2–C5", "group": "C(F)(F)(F), which leaves", "length_ang": 1.936, "bond_order": 0.64, "charge": 0.54}, {"atoms": "Si2–O1", "group": "OH", "length_ang": 1.619, "bond_order": 0.79, "charge": -0.92, "hydrogen_bonds_accepted": 0, "angle_from_the_leaving_atom": 107}, {"atoms": "Si2–O3", "group": "OH", "length_ang": 1.628, "bond_order": 0.75, "charge": -0.92, "hydrogen_bonds_accepted": 1, "angle_from_the_leaving_atom": 105}, {"atoms": "Si2–O4", "group": "OH", "length_ang": 1.611, "bond_order": 0.81, "charge": -0.93, "hydrogen_bonds_accepted": 0, "angle_from_the_leaving_atom": 108}]}, {"point": "saddle 1", "what": "Between the two ends of its descents, Si2–O12 forms.", "unstable_mode_per_cm": "100i", "that_mode_mostly_changes": ["Si2–O12"], "free_energy_at_25_C_kJ_per_mol": {"ωB97M-V": 22.4, "PBE0-D3(BJ)": 29.8, "r²SCAN-D4": 23.7, "LC-ωPBE-D3(BJ)": 29.0, "ωB97M-V in C-PCM": 27.3}, "energy_without_thermal_terms_by_ωB97M-V_kJ_per_mol": -34.3, "centre": "Si2", "centre's_charge": 1.75, "centre's_neighbours": [{"atoms": "Si2–C5", "group": "C(F)(F)(F), which leaves", "length_ang": 1.948, "bond_order": 0.66, "charge": 0.57}, {"atoms": "Si2–O1", "group": "OH", "length_ang": 1.643, "bond_order": 0.74, "charge": -0.91, "hydrogen_bonds_accepted": 0, "angle_from_the_leaving_atom": 96}, {"atoms": "Si2–O3", "group": "OH", "length_ang": 1.643, "bond_order": 0.74, "charge": -0.91, "hydrogen_bonds_accepted": 0, "angle_from_the_leaving_atom": 97}, {"atoms": "Si2–O4", "group": "OH", "length_ang": 1.625, "bond_order": 0.78, "charge": -0.92, "hydrogen_bonds_accepted": 0, "angle_from_the_leaving_atom": 97}, {"atoms": "Si2–O12", "group": "OH₂", "length_ang": 2.389, "bond_order": 0.18, "charge": -0.77, "hydrogen_bonds_accepted": 0, "angle_from_the_leaving_atom": 176}]}, {"point": "intermediate 1", "what": "an adduct", "molecules": "SiCH₅O₄F₃ + 3 H₂O", "free_energy_at_25_C_kJ_per_mol": {"ωB97M-V": 17.7, "PBE0-D3(BJ)": 25.1, "r²SCAN-D4": 17.8, "LC-ωPBE-D3(BJ)": 23.0, "ωB97M-V in C-PCM": 28.1}, "energy_without_thermal_terms_by_ωB97M-V_kJ_per_mol": -44.1, "centre": "Si2", "centre's_charge": 1.74, "centre's_neighbours": [{"atoms": "Si2–C5", "group": "C(F)(F)(F), which leaves", "length_ang": 1.977, "bond_order": 0.62, "charge": 0.56}, {"atoms": "Si2–O1", "group": "OH", "length_ang": 1.664, "bond_order": 0.7, "charge": -0.92, "hydrogen_bonds_accepted": 0, "angle_from_the_leaving_atom": 91}, {"atoms": "Si2–O3", "group": "OH", "length_ang": 1.664, "bond_order": 0.71, "charge": -0.92, "hydrogen_bonds_accepted": 0, "angle_from_the_leaving_atom": 91}, {"atoms": "Si2–O4", "group": "OH", "length_ang": 1.652, "bond_order": 0.73, "charge": -0.93, "hydrogen_bonds_accepted": 0, "angle_from_the_leaving_atom": 91}, {"atoms": "Si2–O12", "group": "OH₂", "length_ang": 1.973, "bond_order": 0.36, "charge": -0.72, "hydrogen_bonds_accepted": 0, "angle_from_the_leaving_atom": 177}]}, {"point": "saddle 2", "what": "Between the two ends of its descents, Si2–C5 breaks, H13 moves from O1 to C5 and H20 moves from O12 to O11.", "unstable_mode_per_cm": "132i", "that_mode_mostly_changes": ["C5–H13", "Si2–C5"], "free_energy_at_25_C_kJ_per_mol": {"ωB97M-V": 91.7, "PBE0-D3(BJ)": 97.9, "r²SCAN-D4": 88.0, "LC-ωPBE-D3(BJ)": 105.1, "ωB97M-V in C-PCM": 100.6}, "energy_without_thermal_terms_by_ωB97M-V_kJ_per_mol": 34.9, "centre": "Si2", "centre's_charge": 1.91, "centre's_neighbours": [{"atoms": "Si2–C5", "group": "C(F)(F)(F), which leaves", "length_ang": 2.929, "bond_order": 0.13, "charge": 0.36}, {"atoms": "Si2–O1", "group": "OH", "length_ang": 1.651, "bond_order": 0.71, "charge": -0.9, "hydrogen_bonds_accepted": 1, "angle_from_the_leaving_atom": 75}, {"atoms": "Si2–O3", "group": "OH", "length_ang": 1.633, "bond_order": 0.77, "charge": -0.91, "hydrogen_bonds_accepted": 0, "angle_from_the_leaving_atom": 78}, {"atoms": "Si2–O4", "group": "OH", "length_ang": 1.646, "bond_order": 0.72, "charge": -0.88, "hydrogen_bonds_accepted": 1, "angle_from_the_leaving_atom": 78}, {"atoms": "Si2–O12", "group": "OH", "length_ang": 1.659, "bond_order": 0.69, "charge": -0.87, "hydrogen_bonds_accepted": 1, "angle_from_the_leaving_atom": 177}], "other_changing_bonds": [{"atoms": "C5–H13", "length_ang": 2.222, "bond_order": 0.05}]}, {"point": "the products' complex", "molecules": "SiH₄O₄ + CHF₃ + 3 H₂O", "free_energy_at_25_C_kJ_per_mol": {"ωB97M-V": -103.1, "PBE0-D3(BJ)": -102.1, "r²SCAN-D4": -106.1, "LC-ωPBE-D3(BJ)": -100.2, "ωB97M-V in C-PCM": -100.6}, "energy_without_thermal_terms_by_ωB97M-V_kJ_per_mol": -158.1, "centre": "Si2", "centre's_charge": 1.95, "centre's_neighbours": [{"atoms": "Si2–C5", "group": "CH(F)(F)(F), which leaves", "length_ang": 4.023, "bond_order": 0, "charge": 0.83}, {"atoms": "Si2–O1", "group": "OH", "length_ang": 1.635, "bond_order": 0.75, "charge": -0.92, "hydrogen_bonds_accepted": 0}, {"atoms": "Si2–O3", "group": "OH", "length_ang": 1.629, "bond_order": 0.77, "charge": -0.94, "hydrogen_bonds_accepted": 0}, {"atoms": "Si2–O4", "group": "OH", "length_ang": 1.627, "bond_order": 0.76, "charge": -0.94, "hydrogen_bonds_accepted": 0}, {"atoms": "Si2–O9", "group": "OH", "length_ang": 1.652, "bond_order": 0.7, "charge": -0.89, "hydrogen_bonds_accepted": 1}], "imaginary_modes_counted_as_real_per_cm": ["11i"]}], "barrier": {"at_25_C_kJ_per_mol": {"ωB97M-V": 91.7, "PBE0-D3(BJ)": 97.9, "r²SCAN-D4": 88.8, "LC-ωPBE-D3(BJ)": 105.1, "ωB97M-V in C-PCM": 100.6}, "range_over_the_methods_kJ_per_mol": 16.3, "that_range_as_percent_of_ωB97M-V's_barrier": 18, "by_ωB97M-V_it_runs": "from the separate reactants to saddle 2", "its_parts_by_ωB97M-V_kJ_per_mol": {"energy_in_a_vacuum": 62.7, "the_continuum": -27.8, "zero_point_energy": 8.8, "thermal_enthalpy": -3.9, "minus_T_times_entropy": 51.9}, "the_same_rise_by_the_structures'_B3LYP-D4_kJ_per_mol": 97.1}, "rates": [{"celsius": 25, "barrier_by_ωB97M-V_kJ_per_mol": 91.7, "log10_of_the_rate_per_second_in_pure_water": {"ωB97M-V": -3.3, "PBE0-D3(BJ)": -4.4, "r²SCAN-D4": -2.8, "LC-ωPBE-D3(BJ)": -5.6, "ωB97M-V in C-PCM": -4.8}}, {"celsius": 80, "barrier_by_ωB97M-V_kJ_per_mol": 102.0, "log10_of_the_rate_per_second_in_pure_water": {"ωB97M-V": -2.2, "PBE0-D3(BJ)": -3.1, "r²SCAN-D4": -1.7, "LC-ωPBE-D3(BJ)": -4.2, "ωB97M-V in C-PCM": -3.5}}, {"celsius": 160, "barrier_by_ωB97M-V_kJ_per_mol": 117.2, "log10_of_the_rate_per_second_in_pure_water": {"ωB97M-V": -1.2, "PBE0-D3(BJ)": -1.9, "r²SCAN-D4": -0.7, "LC-ωPBE-D3(BJ)": -2.8, "ωB97M-V in C-PCM": -2.3}}], "another_path": {"mechanism": "associative: the centre takes a new group, and the bond breaks afterwards", "points": ["the reactants' complex", {"point": "saddle 3", "what": "Between the two ends of its descents, Si2–O9 forms, H17 moves from O9 to O10 and H19 moves from O10 to O11.", "unstable_mode_per_cm": "264i", "that_mode_mostly_changes": ["O10–H19", "O11–H19"], "free_energy_at_25_C_kJ_per_mol": {"ωB97M-V": 70.6, "PBE0-D3(BJ)": 68.1, "r²SCAN-D4": 57.3, "LC-ωPBE-D3(BJ)": 70.3, "ωB97M-V in C-PCM": 83.9}, "energy_without_thermal_terms_by_ωB97M-V_kJ_per_mol": 13.7, "centre": "Si2", "centre's_charge": 1.74, "centre's_neighbours": [{"atoms": "Si2–C5", "group": "C(F)(F)(F), which leaves", "length_ang": 1.983, "bond_order": 0.62, "charge": 0.55}, {"atoms": "Si2–O1", "group": "OH", "length_ang": 1.68, "bond_order": 0.7, "charge": -0.92, "hydrogen_bonds_accepted": 0, "angle_from_the_leaving_atom": 119}, {"atoms": "Si2–O3", "group": "OH", "length_ang": 1.739, "bond_order": 0.59, "charge": -0.96, "hydrogen_bonds_accepted": 0, "angle_from_the_leaving_atom": 93}, {"atoms": "Si2–O4", "group": "OH", "length_ang": 1.703, "bond_order": 0.66, "charge": -0.88, "hydrogen_bonds_accepted": 1, "angle_from_the_leaving_atom": 118}, {"atoms": "Si2–O9", "group": "OH", "length_ang": 1.792, "bond_order": 0.52, "charge": -0.88, "hydrogen_bonds_accepted": 1, "angle_from_the_leaving_atom": 85}], "other_changing_bonds": [{"atoms": "O9–H17", "length_ang": 1.553, "bond_order": 0.17}, {"atoms": "O10–H17", "length_ang": 1.022, "bond_order": 0.67}, {"atoms": "O10–H19", "length_ang": 1.283, "bond_order": 0.35}, {"atoms": "O11–H19", "length_ang": 1.143, "bond_order": 0.48}]}, {"point": "intermediate 2", "what": "an adduct", "molecules": "SiCH₄O₄F₃⁻ + H₃O⁺ + 2 H₂O", "free_energy_at_25_C_kJ_per_mol": {"ωB97M-V": 38.7, "PBE0-D3(BJ)": 37.2, "r²SCAN-D4": 26.9, "LC-ωPBE-D3(BJ)": 40.0, "ωB97M-V in C-PCM": 47.8}, "energy_without_thermal_terms_by_ωB97M-V_kJ_per_mol": -26.5, "centre": "Si2", "centre's_charge": 1.75, "centre's_neighbours": [{"atoms": "Si2–C5", "group": "C(F)(F)(F), which leaves", "length_ang": 2.02, "bond_order": 0.59, "charge": 0.54}, {"atoms": "Si2–O1", "group": "OH", "length_ang": 1.696, "bond_order": 0.65, "charge": -0.88, "hydrogen_bonds_accepted": 1, "angle_from_the_leaving_atom": 91}, {"atoms": "Si2–O3", "group": "OH", "length_ang": 1.678, "bond_order": 0.7, "charge": -0.92, "hydrogen_bonds_accepted": 0, "angle_from_the_leaving_atom": 86}, {"atoms": "Si2–O4", "group": "OH", "length_ang": 1.781, "bond_order": 0.52, "charge": -0.84, "hydrogen_bonds_accepted": 1, "angle_from_the_leaving_atom": 178}, {"atoms": "Si2–O9", "group": "OH", "length_ang": 1.691, "bond_order": 0.66, "charge": -0.88, "hydrogen_bonds_accepted": 1, "angle_from_the_leaving_atom": 91}]}, {"point": "saddle 4", "what": "Between the two ends of its descents, Si2–C5 breaks and H13 moves from O1 to C5.", "unstable_mode_per_cm": "134i", "that_mode_mostly_changes": ["C5–H13", "Si2–C5"], "free_energy_at_25_C_kJ_per_mol": {"ωB97M-V": 93.1, "PBE0-D3(BJ)": 99.3, "r²SCAN-D4": 89.4, "LC-ωPBE-D3(BJ)": 106.5, "ωB97M-V in C-PCM": 102.0}, "energy_without_thermal_terms_by_ωB97M-V_kJ_per_mol": 34.6, "centre": "Si2", "centre's_charge": 1.91, "centre's_neighbours": [{"atoms": "Si2–C5", "group": "C(F)(F)(F), which leaves", "length_ang": 2.923, "bond_order": 0.13, "charge": 0.36}, {"atoms": "Si2–O1", "group": "OH", "length_ang": 1.651, "bond_order": 0.71, "charge": -0.9, "hydrogen_bonds_accepted": 1, "angle_from_the_leaving_atom": 75}, {"atoms": "Si2–O3", "group": "OH", "length_ang": 1.633, "bond_order": 0.76, "charge": -0.91, "hydrogen_bonds_accepted": 0, "angle_from_the_leaving_atom": 78}, {"atoms": "Si2–O4", "group": "OH", "length_ang": 1.646, "bond_order": 0.72, "charge": -0.88, "hydrogen_bonds_accepted": 1, "angle_from_the_leaving_atom": 78}, {"atoms": "Si2–O12", "group": "OH", "length_ang": 1.66, "bond_order": 0.69, "charge": -0.88, "hydrogen_bonds_accepted": 1, "angle_from_the_leaving_atom": 177}], "other_changing_bonds": [{"atoms": "C5–H13", "length_ang": 2.226, "bond_order": 0.05}]}, "the products' complex"], "barrier_at_25_C_kJ_per_mol": {"ωB97M-V": 93.1, "PBE0-D3(BJ)": 99.3, "r²SCAN-D4": 90.2, "LC-ωPBE-D3(BJ)": 106.5, "ωB97M-V in C-PCM": 102.0}}, "net_reaction": {"about": "That bond's reaction with the neutral reagent, between separate molecules in the continuum with no explicit water, each at 1 mol/L but for water, which is pure. Against eight measured equilibria, ωB97M-V's net reactions are 28 kJ/mol (109%) too favourable for the four in which HF replaces a borate's OH, and 6 (47%) off on average for the rest.", "smiles": "O + O[Si](O)(O)C(F)(F)F >> FC(F)F + O[Si](O)(O)O", "free_energy_at_25_C_kJ_per_mol": {"ωB97M-V": -135.0, "PBE0-D3(BJ)": -134.2, "r²SCAN-D4": -136.5, "LC-ωPBE-D3(BJ)": -134.4, "CCSD(T)": -138.6, "ωB97M-V in C-PCM": -136.5}, "energy_without_thermal_terms_by_ωB97M-V_kJ_per_mol": -129.1}, "starts_in_the_search": 6735, "series": ["Si(OH)₃ bound to an organic group, in which what changes is the group that leaves", "Si(OH)₃–CF₃ with each etchant"], "structures_ang": {"the separate cluster": ["O 1.737 0.547 -0.503", "Si 0.189 0.485 -0.024", "O -0.746 1.126 -1.187", "O 0.021 1.094 1.466", "C -0.323 -1.358 0.226", "F -0.157 -2.086 -0.911", "F 0.399 -1.987 1.188", "F -1.629 -1.496 0.579", "H 1.983 0.428 -1.434", "H -1.704 1.227 -1.068", "H 0.230 2.020 1.668"], "the reactants' complex": ["O 1.607 1.538 0.109", "Si 0.957 0.056 0.106", "O -0.577 -0.033 0.643", "O 1.939 -0.939 0.907", "C 0.890 -0.533 -1.737", "F 0.375 -1.788 -1.869", "F 0.110 0.273 -2.515", "F 2.110 -0.565 -2.341", "O -0.007 3.533 -0.746", "O -2.182 1.906 -0.130", "O -1.569 -2.575 1.212", "O 1.042 -3.360 1.463", "H 1.068 2.311 -0.204", "H -1.244 0.664 0.351", "H 1.639 -1.869 1.140", "H 0.052 4.371 -0.260", "H 0.116 3.772 -1.680", "H -2.690 1.693 -0.928", "H -1.516 2.573 -0.416", "H -1.338 -1.634 1.041", "H -2.088 -2.563 2.031", "H 0.065 -3.190 1.454", "H 1.245 -3.642 2.368"], "saddle 1": ["O 1.390 1.929 -0.895", "Si 1.248 0.292 -0.866", "O 2.271 -0.560 0.096", "O -0.165 -0.379 -1.305", "C 2.189 -0.032 -2.540", "F 2.277 -1.357 -2.863", "F 1.592 0.562 -3.616", "F 3.476 0.426 -2.543", "O -2.325 -0.903 0.253", "O -2.288 1.824 0.723", "O -0.710 -1.593 2.372", "O 0.218 0.782 1.233", "H 1.123 2.427 -0.108", "H 2.167 -0.497 1.057", "H -0.935 -0.536 -0.703", "H -2.950 -1.565 -0.078", "H -1.902 -1.291 1.054", "H -2.315 2.323 -0.108", "H -2.525 0.903 0.475", "H -0.051 -0.034 1.712", "H -1.010 -1.614 3.295", "H -0.630 1.270 1.089", "H -0.146 -2.376 2.268"], "intermediate 1": ["O 1.327 1.952 -0.889", "Si 1.160 0.306 -0.714", "O 2.280 -0.572 0.147", "O -0.183 -0.445 -1.319", "C 2.153 -0.009 -2.394", "F 2.284 -1.335 -2.723", "F 1.577 0.568 -3.498", "F 3.439 0.473 -2.383", "O -2.442 -0.902 0.257", "O -2.136 1.789 0.743", "O -0.627 -1.533 2.277", "O 0.243 0.667 0.995", "H 1.040 2.522 -0.162", "H 2.220 -0.587 1.112", "H -0.985 -0.585 -0.768", "H -3.129 -1.535 0.000", "H -1.986 -1.288 1.036", "H -2.228 2.337 -0.052", "H -2.506 0.911 0.498", "H -0.010 -0.141 1.521", "H -0.799 -1.459 3.230", "H -0.609 1.196 0.911", "H -0.082 -2.330 2.175"], "saddle 2": ["O -0.837 0.942 -0.719", "Si -1.067 -0.473 0.101", "O -2.513 -1.192 -0.138", "O 0.244 -1.468 0.096", "C -0.895 -1.247 -2.719", "F -2.075 -2.004 -2.939", "F -0.674 -0.706 -3.985", "F 0.084 -2.282 -2.682", "O 2.516 -0.740 1.555", "O 0.965 2.753 0.359", "O 1.150 1.240 2.402", "O -1.082 -0.022 1.698", "H -0.778 0.707 -1.670", "H -2.720 -1.480 -1.042", "H 0.479 -1.860 -0.763", "H 3.244 -0.505 0.957", "H 1.804 -1.098 0.975", "H 0.547 3.614 0.521", "H 0.292 2.216 -0.124", "H 0.253 0.793 2.316", "H 1.144 1.939 1.637", "H -1.892 0.376 2.051", "H 1.812 0.498 2.111"], "the products' complex": ["O 1.407 1.087 -2.696", "Si 0.612 0.966 -1.273", "O 1.697 0.692 -0.090", "O -0.535 -0.184 -1.373", "C 1.441 -2.814 -0.174", "F 0.216 -3.335 -0.374", "F 2.245 -3.810 0.247", "F 1.906 -2.389 -1.362", "O -0.185 2.396 -1.049", "O -1.852 -0.381 0.994", "O -2.370 2.270 0.725", "O 0.638 -0.357 2.157", "H 2.046 0.397 -2.930", "H 1.361 0.344 0.780", "H -1.066 -0.377 -0.560", "H -1.652 2.409 0.068", "H 0.341 3.193 -0.881", "H -0.309 -0.415 1.885", "H -2.201 0.547 0.983", "H -2.606 -0.962 1.175", "H -3.187 2.499 0.256", "H 1.407 -1.998 0.558", "H 0.647 0.223 2.933"], "saddle 3": ["O -1.103 -2.413 1.873", "Si -0.130 -1.139 1.370", "O 0.649 -1.185 2.924", "O 1.329 -1.352 0.519", "C -0.775 0.716 1.643", "F -0.579 1.238 2.888", "F -2.117 0.863 1.418", "F -0.165 1.607 0.797", "O -0.965 -1.039 -0.212", "O -1.724 0.809 -1.833", "O 0.404 1.802 -2.438", "O 2.185 0.228 -1.496", "H -1.761 -2.663 1.210", "H 1.288 -0.480 3.092", "H 2.084 -1.535 1.098", "H -0.673 -1.727 -0.829", "H -1.467 0.094 -1.149", "H -2.281 1.451 -1.364", "H -0.616 1.362 -2.171", "H 1.132 1.177 -2.059", "H 0.502 1.809 -3.405", "H 1.850 -0.346 -0.756", "H 2.931 0.722 -1.120"], "intermediate 2": ["O -0.221 1.453 -0.779", "Si 1.078 0.483 -0.282", "O 2.566 1.194 0.034", "O 0.540 0.621 1.410", "C 1.719 0.281 -2.187", "F 0.818 -0.353 -3.018", "F 1.983 1.470 -2.821", "F 2.873 -0.449 -2.323", "O 0.839 -1.186 -0.144", "O -1.681 -0.271 2.062", "O -1.096 -2.618 1.154", "O -2.778 1.050 0.126", "H -0.246 1.743 -1.702", "H 2.746 1.406 0.961", "H 0.563 1.527 1.751", "H 1.053 -1.730 -0.914", "H -0.329 -2.195 0.692", "H -2.261 0.175 1.354", "H -0.707 0.119 1.831", "H -1.596 -1.249 1.800", "H -0.707 -3.223 1.805", "H -3.263 0.524 -0.529", "H -1.892 1.228 -0.282"], "saddle 4": ["O -0.782 0.989 -0.810", "Si -1.050 -0.441 -0.031", "O -2.472 -1.172 -0.367", "O 0.269 -1.424 0.040", "C -0.689 -1.171 -2.838", "F -1.829 -1.955 -3.150", "F -0.397 -0.603 -4.078", "F 0.314 -2.179 -2.749", "O 2.435 -0.683 1.635", "O 0.980 2.771 0.390", "O 0.996 1.260 2.439", "O -1.170 -0.012 1.568", "H -0.666 0.776 -1.760", "H -2.614 -1.460 -1.283", "H 0.571 -1.798 -0.806", "H 2.638 -1.352 2.307", "H 1.735 -1.081 1.065", "H 0.567 3.639 0.522", "H 0.332 2.244 -0.136", "H 0.108 0.816 2.280", "H 1.056 1.958 1.675", "H -2.008 0.360 1.883", "H 1.675 0.515 2.205"]}, "run_times": ["search by a learned potential (OrbMol-v2) plus a model of solvation, 3 runs (11 to 23 atoms): 41 to 1,296 s each on 16 vCPUs (AMD EPYC).", "convergence of saddles, with the descents to their ends, by B3LYP-D4 in C-PCM water, in PySCF, 4 runs (23 atoms): 417 to 1,119 s each on 8 vCPUs (AMD EPYC).", "relaxation of the lowest candidates by B3LYP-D4 in C-PCM water, in PySCF, 4 runs (23 atoms): 262 to 519 s each on 8 vCPUs (AMD EPYC, Intel Xeon).", "vibrations by B3LYP-D4 in C-PCM water, in PySCF, 8 runs (23 atoms): 385 to 635 s each on 16 vCPUs (AMD EPYC, Intel Xeon).", "relaxation of the lowest candidates by B3LYP-D4 in C-PCM water, in PySCF, 5 runs (3 to 12 atoms): 15 to 133 s each on 4 vCPUs (AMD EPYC).", "vibrations by B3LYP-D4 in C-PCM water, in PySCF, 5 runs (3 to 12 atoms): 7 to 277 s each on 4 vCPUs (AMD EPYC, Intel Xeon).", "search by a learned potential (OrbMol-v2) plus a model of solvation, 3 runs (3 to 9 atoms): 10 to 208 s each on 4 vCPUs (AMD EPYC).", "def2-TZVPD single points in PySCF, in four functionals in SMD water, and in ωB97M-V also in C-PCM and a vacuum, 13 runs (3 to 23 atoms): 18 to 1,008 s each on 4 vCPUs (AMD EPYC, Intel Xeon)."]}